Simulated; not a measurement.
{"formula": "Zr2PtSi2", "space_group": "C2/m", "property": "band gap", "method": {"name": "HSE06, without phonons or spin–orbit coupling", "program": "dft", "known_error": "In our tests HSE06 closed several narrow gaps, of up to 0.3 eV, and an optical one of 0.75 eV. A zero can also be false where the real crystal has a lower symmetry."}, "values": {"band_gap_eV": 0.0, "band_gap_with_spin_orbit_eV": null}, "structure": {"cell": {"a": 10.202, "b": 3.968, "c": 9.568, "beta": 117.95}, "sites": [["Zr", "4i", 0.0111, 0, 0.1837], ["Zr", "4i", 0.1893, 0, 0.602], ["Pt", "4i", 0.2835, 0, 0.1451], ["Si", "4i", 0.3681, 0, 0.9359], ["Si", "4i", 0.4739, 0, 0.612]], "relaxed_in": "r²SCAN", "starting_structure": "a calculated one from the Alexandria database"}, "ground_state": {"method": "r²SCAN", "program": "dft", "energy_above_hull_meV_per_atom": 40, "band_gap_eV": 0.0, "band_gap_with_spin_orbit_eV": 0.0, "magnetic_order": "none"}, "notes_on_the_results": {"notes": ["HSE06 with spin–orbit coupling wasn't run, since so plain a metal would have no gap with it either.", "The remaining notes are on the crystal's structure and ground state.", "Another structure of this formula, one from Alexandria in space group Immm, lies 6 meV per atom below the crystal."]}, "run_times": {"this_property": ["HSE06 single point with band energies (10 atoms, 100 k-points, bands at 9 k-points): 19 s on 16 vCPUs (AMD EPYC)."]}}